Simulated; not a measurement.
{"formula": "RhBi2", "space_group": "Pnnm", "property": "plasma frequency and Fermi velocity", "method": {"name": "r²SCAN+rVV10", "program": "The DFT code and BoltzTraP2 26.3.1", "known_error": "In our tests on 28 metals, its plasma frequencies missed the measured ones by 13% in the median and were mostly too high, most of all in the magnets Fe and FeSn, at 1.7 and 2.6 times the measured."}, "notes": ["BoltzTraP2 interpolated the bands from 610 irreducible k-points. The sums over the Fermi surface are at 300 K, without spin–orbit coupling. The plasma frequency is Drude's, unscreened. All electrons are taken to have one mean free path λ, which isn't calculated. Correlations that make electrons heavier are left out.", "The remaining notes are on the crystal's structure and ground state.", "A measured crystal that otherwise matches it is reported with a distortion to a lower symmetry, which the calculated one lacks."], "values": {"plasma_frequency_eV": 3.67, "rms_fermi_velocity_1e5_m_per_s": 6.5, "resistivity_times_mean_free_path_1e-16_ohm_m2": 24.4, "lowest_plasma_frequency_eV": 3.18, "highest_plasma_frequency_eV": 4.48, "resistivity_times_mean_free_path_along_best_axis_1e-16_ohm_m2": 16.0, "resistivity_times_mean_free_path_along_worst_axis_1e-16_ohm_m2": 33.1}, "structure": {"cell": {"a": 5.933, "b": 6.847, "c": 3.615}, "sites": [["Rh", "2a", 0, 0, 0], ["Bi", "4g", 0.1984, 0.3575, 0]], "relaxed_in": "r²SCAN+rVV10", "starting_structure": "a calculated one from the Open Quantum Materials Database"}, "ground_state": {"method": "r²SCAN+rVV10", "program": "dft", "energy_above_hull_meV_per_atom": 12, "magnetic_order": "none"}, "notes_on_the_results": {"notes": ["The plasma frequency is 4.48 eV along c, 3.20 along a and 3.18 along b, with a root mean square of 3.67. On their own k-mesh, these sums have 0.30 states per eV and atom at the Fermi level.", "The resistivity times λ is 16.0 × 10⁻¹⁶ Ω m² along c, 32.8 along b and 33.1 along a, with a harmonic mean of 24.4.", "The remaining notes are on the crystal's structure and ground state.", "The crystal lies 12 meV per atom above another structure of this formula, a measured one (COD 1540264) in space group P2_1/c."]}, "run_times": {"this_property": ["r²SCAN+rVV10 single point with band energies (6 atoms, 320 k-points, bands at 99 k-points): 12 s on 4 vCPUs (Intel Xeon).", "r²SCAN+rVV10 single point with band energies, 4 runs (6 atoms, 320 k-points): from 5 s to 15 s (both of those: bands at 320 k-points) on 16 vCPUs, summing to 37 s.", "BoltzTraP2, band interpolation and Boltzmann transport, 3 runs (6 atoms, 6 bands): from 5 s (99 irreducible k-points) to 8 s (610 irreducible k-points) on 4 vCPUs (Intel Xeon), summing to 18 s.", "Together these used 12 vCPU-minutes."]}}